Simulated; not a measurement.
{"formula": "VCo2Pt", "space_group": "P4/mmm", "property": "magnetic ground state among collinear orders", "method": {"name": "r²SCAN", "program": "dft", "known_error": "On metals of V to Ni other than oxides and halides in our tests, it told rightly whether a magnet has a net moment or is an antiferromagnet in 82 of 96, made strong magnets' net moments 14% too large on average, and gave moments to 13 of 22 that have no magnetic order. Its competing phases and elements may have used any of our builds. Put on one zero, their energies agreed within 0.13 meV per atom in nine of ten, but about one magnetic run in fifty ended in another state."}, "notes": ["The moments are spins alone, and a site's is that within a sphere whose radius is about 0.4 of its atom's shortest bond.", "The values with spin–orbit coupling rest on a further run, with no atom moved and the spins started along c. All the others leave it out.", "Moments that are too large can reverse the polarisation's sign, as they do in iron.", "r²SCAN puts the magnetic metals Cr, Fe and Co too low in energy beside many of their compounds, so one that has been made can seem unstable, most of all where that element is among its competing phases.", "In our tests r²SCAN made most magnetic metals' net moments too large, a few by over half. A weak moment can be several times too large, and even a large one may not be real."], "caution": "Some of these results are doubtful; see the notes after them.", "structure": {"cell": {"a": 3.682, "c": 3.663}, "sites": [["V", "1a", 0, 0, 0], ["Co", "2e", 0, 0.5, 0.5], ["Pt", "1c", 0.5, 0.5, 0]], "relaxed_in": "r²SCAN", "starting_structure": "a calculated one from the Alexandria database"}, "values": {"magnetic_order": "ferrimagnetic", "kind_of_order_is_decided_in_this_method": true, "net_moment_μB_per_formula_unit": 0.89, "magnetisation_T": 0.21, "site_moments_μB": {"V": -1.58, "Co": 1.45, "Pt": 0.03}, "spin_polarisation_at_fermi_level_percent": -90, "with_spin_orbit": {"sizes_of_spin_moments_μB": {"V": 1.55, "Co": 1.43}, "net_spin_moment_μB_per_formula_unit": 0.9}, "without_it_on_the_same_k_points": {"sizes_of_spin_moments_μB": {"V": 1.58, "Co": 1.45}, "net_spin_moment_μB_per_formula_unit": 0.89}, "list_of_orders": [{"order": "the ground state's order (spins opposed in all of the Co–V pairs at 2.60 Å, none of the Co–Co pairs at 2.60 Å, none at 3.66 Å and none at 3.68 Å)", "energy_meV_per_magnetic_atom": 0}, {"order": "spins opposed in half of the Co–Co pairs at 2.60 Å, none at 3.66 Å and all at 3.68 Å (no moment on V)", "energy_meV_per_magnetic_atom": 68}, {"order": "spins opposed in half of the Co–Co pairs at 2.60 Å, none at 3.66 Å and half at 3.68 Å (no moment on V)", "energy_meV_per_magnetic_atom": 72}]}, "ground_state": {"method": "r²SCAN", "program": "dft", "energy_above_hull_meV_per_atom": 79}, "notes_on_the_results": {"notes": ["By their coarse meshes of k-points, the list's energies can be several meV off.", "The polarisation is averaged over about 0.1 eV, and is negative since it favours the minority spin.", "Learned potentials relaxed some other structures of this formula and put them higher, and DFT didn't calculate them, so one may still be lower.", "Spins are opposed in all of the Co–V pairs at 2.60 Å and in none of the Co–Co pairs at 2.60 Å.", "This is the lowest state found from ten collinear starts. The list's distances and energies, per V or Co atom, are from rougher runs with fewer k-points, on the structure relaxed from parallel spins. Some spins of a parallel start turned over by themselves, so there is no relaxed parallel state to compare with. The list leaves out further states, from +80 up."]}}